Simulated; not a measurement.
{"formula": "C12H7Br3O", "space_group": "P-1", "property": "band gap under pressure", "method": {"name": "r²SCAN+rVV10, from cells of slightly less and more volume with the shape and atoms relaxed, at 0 K", "program": "dft", "known_error": "In our tests of r²SCAN on nine mostly stiff crystals without moments, the gap's dE/d ln V was on average 1.0 eV from the measured one and its dE/dP 7 meV per GPa, though a soft crystal's error per GPa can be many times that."}, "notes": ["Its molecules, chains or layers are only weakly bound to one another, so the modulus, and any slope per GPa, is rough.", "The remaining notes are on the crystal's structure and ground state.", "In a crystal of molecules, the gap in r²SCAN+rVV10 was typically 35 to 45% narrower than by G₀W₀ in our tests."], "caution": "Some of these results are doubtful; see the notes after them.", "values": {"gap_slope_with_pressure_meV_per_GPa": -92.1, "gap_slope_with_log_volume_eV": 0.92, "least_direct_gap_slope_with_log_volume_eV": 0.66, "hydrostatic_bulk_modulus_GPa": 10.0}, "structure": {"cell": {"a": 5.962, "b": 9.826, "c": 11.244, "alpha": 109.13, "beta": 100.95, "gamma": 99.01}, "sites": [["C", "2i", 0.0123, 0.2838, 0.0626], ["C", "2i", 0.0388, 0.8761, 0.5921], ["C", "2i", 0.059, 0.1985, 0.9487], ["C", "2i", 0.0336, 0.2773, 0.4573], ["C", "2i", 0.0618, 0.8103, 0.1738], ["C", "2i", 0.0877, 0.0416, 0.3321], ["C", "2i", 0.1604, 0.6384, 0.9482], ["C", "2i", 0.231, 0.348, 0.4325], ["C", "2i", 0.2344, 0.7302, 0.1795], ["C", "2i", 0.2847, 0.6433, 0.0676], ["C", "2i", 0.2875, 0.1095, 0.308], ["C", "2i", 0.3583, 0.2636, 0.3589], ["H", "2i", 0.0651, 0.6583, 0.4839], ["H", "2i", 0.1059, 0.2873, 0.1564], ["H", "2i", 0.192, 0.9329, 0.5738], ["H", "2i", 0.285, 0.4679, 0.4698], ["H", "2i", 0.3857, 0.044, 0.2497], ["H", "2i", 0.4211, 0.5836, 0.0751], ["H", "2i", 0.5129, 0.3165, 0.3389], ["O", "2i", 0.006, 0.8891, 0.2841], ["Br", "2i", 0.2356, 0.5243, 0.7955], ["Br", "2i", 0.2868, 0.0861, 0.9582], ["Br", "2i", 0.4087, 0.7443, 0.3435]], "relaxed_in": "r²SCAN+rVV10", "starting_structure": "a measured one from the Crystallography Open Database"}, "ground_state": {"method": "r²SCAN+rVV10", "program": "dft", "energy_above_hull_meV_per_atom": 254, "band_gap_eV": 3.54, "magnetic_order": "none"}, "notes_on_the_results": {"notes": ["With 2% less and more volume (steps of 0.02 in ln V), and the shape and atoms relaxed, the pressure changes by +0.22 and −0.18 GPa, which is a bulk modulus of 10.0 GPa. Each 1% of volume changes a by 0.41%, b by 0.21% and c by 0.27%, and the angles too.", "The r²SCAN+rVV10 gap changes by −18 meV when squeezed and by +19 meV when stretched, so dE/d ln V is 0.92 eV and dE/dP is −92.1 meV per GPa.", "The least direct gap changes by −13 meV when squeezed and by +13 meV when stretched, so its dE/d ln V is 0.66 eV and its dE/dP is −65.4 meV per GPa.", "A slope of under 1 eV in the volume is within the method's error, so even its sign is unsure.", "The remaining notes are on the crystal's structure and ground state.", "Its volume ends 7% smaller than in the measured structure from which it began. The calculation leaves out thermal and zero-point expansion."]}, "run_times": {"this_property": ["r²SCAN+rVV10 relaxation in a fixed cell, 11 runs (46 atoms, 72 k-points): from 21 s (1 step) to 3.2 min (7 steps) on 16 vCPUs, summing to 15 min.", "r²SCAN+rVV10 single point with band energies, 3 runs (46 atoms, 16 k-points, bands at 41 k-points): 16 to 26 s each on 16 vCPUs (Intel Xeon), summing to 63 s.", "Together these used 4.2 vCPU-hours."]}}